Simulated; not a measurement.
{"material": "amorphous B₄₅C₂₈Si₁₄N₁₃ at 1.925 g/cm³", "family": "covalent amorphous films", "design": {"base": "B", "second": "C", "second_percent": 28, "third": "N", "third_percent": 13, "fourth": "Si", "fourth_percent": 14, "packing": 68}, "nominal_atomic_percent": {"B": 45.0, "C": 28.0, "N": 13.0, "Si": 14.0}, "method": "One cell of this glass, which learned potentials quenched from the melt and DFT then relaxed. One cell's values scatter about the glass's. Springs hindered gas molecules from forming while it was hot, and where there is Si they also hinder any O from bonding to C or H. The density is an input. So fast a quench leaves far more dangling bonds than a real film has, and the composition may really crystallise or unmix. VASP then calculated the cells in r²SCAN+rVV10 at one k-point, without spin. A cell counts as relaxed if no force is over 0.15 eV/Å. A learned potential proposes how the ions follow a strain or a field, and directions in which it slides are pinned. That can leave one cell's modulus a fifth too high. The moduli are Voigt's averages, an upper bound. Neighbours are counted within 0.4 Å of the sum of their covalent radii but not across four-membered rings, and their means are over the atoms other than hydrogen. The mean bond length averages each kind of bond's median, and leaves out bonds to hydrogen. The formation energy is from the elements' crystals and molecules, whose runs had their own cutoff and k-meshes, with no correction. The electrons' responses are plain r²SCAN's. The spectrum is of independent electrons on a finer mesh, with the empty bands raised by HSE06's shift. The index is at 633 nm, from ε∞ in a finite field, with that spectrum's dispersion. A defect's absorption can pull a cell's index below √ε∞.", "check_against_measurements": {"summary": "Against measurements on deposited films, at their measured densities, this method's mean error, and its root-mean-square error in a change, were: Young's modulus 15% high and 31% (9 cases, and 4 with no value); index 31% high and 76% (10 cases, and 7 with no value); dielectric constant κ 4% low and 23% (13 cases, and 1 with no value). Over amorphous materials of all sorts, they were 1% high and 2% for 50 bond lengths, and 1% high and 13% for 53 coordination numbers. The index did no better than predicting no change. No formation energy or thermal conductivity was compared.", "properties": {"Young's modulus": {"bar": "missed, with an error in a change of 31%, against a bar of 22% and 143% for predicting no change", "least_change_taken_as_resolved": "37%"}, "dielectric constant κ": {"bar": "missed, with an error in a change of 23%, against a bar of 15% and 40% for predicting no change", "least_change_taken_as_resolved": "27%"}, "mean bond length": {"bar": "missed, with an error in a change of 2.7% among films, against a bar of 2% and 22% for predicting no change", "least_change_taken_as_resolved": "4%"}, "mean coordination number": {"bar": "missed, with an error in a change of 13% (15% among films), against a bar of 10% and 69% for predicting no change", "least_change_taken_as_resolved": "17%"}}, "failed": {"refractive index": "an error in a change of 76%, against a bar of 3.5% and 18% for predicting no change"}}, "atoms_in_the_cell": {"B": 45, "C": 28, "N": 13, "Si": 14}, "density_g_per_cm3": 1.925, "youngs_modulus_gpa": 156.552, "mean_coordination": 3.5, "mean_bond_length_angstrom": 1.688, "formation_energy_ev_per_atom": -0.024, "pressure_gpa": -3.662, "bulk_modulus_gpa": 89.363, "shear_modulus_gpa": 64.797, "hse06_gap_between_levels_at_gamma_ev": 0.583, "failures": ["It gave no response to a field. Its Born charges missed their sum rule by over 0.1 e an atom, as a stalled run's can, and it is left out."], "structure_from_the_learned_potential": {"cubic_cell_side_angstrom": 10.644, "positions_angstrom": {"B": [[0.218, 2.315, 0.367], [8.961, 7.269, 0.844], [10.339, 6.627, 9.616], [8.977, 5.909, 2.993], [2.316, 6.161, 4.786], [7.114, 9.198, 0.488], [8.669, 3.9, 4.155], [10.416, 3.658, 3.094], [4.452, 1.313, 8.561], [7.348, 8.57, 7.007], [1.391, 5.149, 10.634], [4.669, 4.905, 4.092], [8.689, 8.486, 9.247], [3.783, 9.709, 4.474], [4.908, 1.729, 5.807], [1.95, 1.715, 7.892], [7.484, 2.44, 6.405], [6.785, 0.6, 1.916], [6.156, 8.634, 4.767], [4.054, 2.863, 3.415], [3.244, 0.17, 2.033], [10.405, 4.922, 8.672], [2.129, 2.16, 1.953], [5.017, 0.287, 0.262], [1.005, 6.821, 7.12], [2.647, 0.883, 4.235], [9.268, 6.898, 7.37], [5.124, 0.265, 4.034], [0.528, 9.361, 3.706], [2.845, 6.024, 1.789], [8.568, 2.658, 1.916], [0.728, 10.606, 2.485], [10.296, 5.802, 5.115], [5.424, 10.209, 6.66], [3.09, 6.193, 3.312], [9.053, 4.473, 6.586], [3.525, 4.272, 1.417], [1.435, 8.02, 5.785], [9.22, 2.387, 8.517], [5.41, 9.34, 2.452], [9.831, 4.635, 0.856], [2.739, 1.463, 10.474], [7.995, 6.909, 5.13], [7.282, 7.709, 2.784], [9.781, 10.174, 3.179]], "C": [[2.65, 5.251, 0.606], [9.007, 6.08, 6.08], [8.511, 3.435, 5.608], [4.099, 9.907, 2.972], [6.572, 0.81, 3.47], [1.97, 0.882, 2.795], [8.025, 9.773, 9.901], [3.747, 5.805, 4.651], [3.971, 1.735, 4.513], [3.045, 1.696, 8.978], [10.051, 3.207, 1.55], [1.042, 6.396, 5.574], [8.93, 5.748, 1.429], [5.98, 10.023, 1.15], [0.011, 5.146, 10.237], [9.762, 3.795, 7.876], [7.543, 7.85, 1.224], [10.006, 1.623, 9.77], [5.631, 1.043, 9.586], [10.117, 10.365, 1.602], [5.111, 9.662, 5.275], [2.425, 10.3, 5.153], [5.348, 3.829, 3.368], [9.912, 4.946, 3.811], [7.814, 1.528, 1.109], [10.585, 6.404, 8.146], [8.037, 1.623, 7.699], [1.431, 9.242, 4.878]], "N": [[3.132, 3.137, 2.314], [7.96, 3.186, 3.116], [9.419, 7.56, 10.125], [3.633, 0.589, 0.676], [1.61, 2.09, 0.565], [1.76, 8.031, 7.197], [7.128, 7.98, 5.674], [8.447, 8.03, 7.858], [6.216, 2.352, 5.698], [8.074, 6.829, 3.663], [4.584, 0.82, 7.046], [6.53, 9.734, 7.447], [6.219, 8.463, 3.334]], "Si": [[8.452, 0.36, 4.37], [0.47, 2.672, 6.973], [9.298, 0.599, 6.688], [10.536, 8.551, 2.043], [2.821, 0.24, 6.882], [5.494, 4.215, 1.463], [7.136, 5.997, 1.072], [2.011, 9.32, 8.372], [0.312, 0.545, 8.494], [9.047, 0.419, 0.237], [7.083, 0.23, 8.684], [6.336, 2.27, 0.26], [10.031, 2.294, 4.879], [6.552, 2.578, 3.957]]}}, "structure_relaxed_by_dft": {"cubic_cell_side_angstrom": 10.644, "positions_angstrom": {"B": [[0.223, 2.314, 0.334], [9.008, 7.272, 0.865], [10.337, 6.621, 9.593], [8.972, 5.869, 2.978], [2.35, 6.06, 5.05], [7.136, 9.197, 0.491], [8.673, 3.901, 4.133], [10.362, 3.642, 3.074], [4.46, 1.281, 8.55], [7.343, 8.553, 7.002], [1.36, 5.247, 0.137], [4.548, 4.921, 4.002], [8.688, 8.472, 9.247], [3.827, 9.702, 4.468], [4.888, 1.724, 5.789], [1.981, 1.769, 7.82], [7.449, 2.439, 6.409], [6.836, 0.646, 1.923], [6.183, 8.649, 4.746], [4.059, 2.839, 3.397], [3.269, 0.168, 2.019], [10.426, 4.889, 8.653], [2.127, 2.141, 1.922], [5.066, 0.344, 0.265], [0.959, 6.804, 7.148], [2.676, 0.833, 4.185], [9.245, 6.89, 7.349], [5.148, 0.296, 4.036], [0.454, 9.406, 3.738], [2.819, 6.097, 2.101], [8.573, 2.673, 1.876], [0.694, 0.024, 2.484], [10.279, 5.779, 5.11], [5.438, 10.202, 6.651], [3.289, 6.075, 3.586], [9.042, 4.462, 6.567], [3.52, 4.228, 1.418], [1.372, 8.057, 5.833], [9.173, 2.411, 8.533], [5.449, 9.374, 2.445], [9.858, 4.618, 0.835], [2.744, 1.45, 10.454], [7.982, 6.887, 5.118], [7.261, 7.67, 2.765], [9.769, 10.189, 3.156]], "C": [[2.542, 5.358, 0.92], [8.975, 6.054, 6.076], [8.482, 3.419, 5.584], [4.124, 9.913, 2.967], [6.593, 0.846, 3.484], [1.975, 0.872, 2.769], [8.031, 9.756, 9.898], [3.686, 5.539, 4.986], [3.995, 1.686, 4.47], [3.043, 1.656, 8.961], [10.054, 3.193, 1.504], [0.996, 6.438, 5.593], [8.977, 5.736, 1.414], [6.04, 10.063, 1.173], [0.059, 5.125, 10.205], [9.768, 3.771, 7.85], [7.542, 7.814, 1.192], [10.004, 1.639, 9.731], [5.637, 1.061, 9.587], [10.135, 10.398, 1.57], [5.154, 9.681, 5.257], [2.427, 10.273, 5.146], [5.328, 3.83, 3.324], [9.941, 4.95, 3.804], [7.81, 1.548, 1.087], [10.541, 6.374, 8.137], [8.015, 1.625, 7.691], [1.367, 9.272, 4.901]], "N": [[3.111, 3.128, 2.314], [7.96, 3.239, 3.065], [9.411, 7.53, 10.112], [3.677, 0.618, 0.688], [1.621, 2.098, 0.538], [1.701, 8.039, 7.225], [7.133, 7.972, 5.656], [8.44, 8.013, 7.849], [6.184, 2.372, 5.708], [8.047, 6.785, 3.642], [4.587, 0.794, 7.029], [6.522, 9.711, 7.452], [6.236, 8.463, 3.309]], "Si": [[8.447, 0.38, 4.346], [0.504, 2.73, 6.897], [9.241, 0.56, 6.688], [10.43, 8.567, 2.043], [2.807, 0.237, 6.87], [5.532, 4.14, 1.42], [7.182, 5.939, 0.999], [1.984, 9.366, 8.41], [0.327, 0.586, 8.437], [9.039, 0.446, 0.202], [7.065, 0.225, 8.688], [6.587, 2.5, 10.586], [9.994, 2.292, 4.834], [6.56, 2.639, 3.96]]}}, "run_times": ["melt and quenches on learned NEPs in LAMMPS, and an anneal on PET-MAD-S 1.6, 6 runs (100 atoms): 4,267 to 4,851 s each on 4 vCPUs (AMD EPYC).", "r²SCAN+rVV10 relaxation in VASP, 6 runs (100 atoms): 500 to 1,047 s each on 16 vCPUs (AMD EPYC).", "r²SCAN response to a field in VASP, 2 runs (100 atoms): 644 to 1,962 s each on 16 vCPUs (AMD EPYC, Intel Xeon).", "r²SCAN response to a field in VASP (again, by damped steps, as the Born charges had missed their sum rule), with no result: 5,460 s on 16 vCPUs (Intel Xeon).", "r²SCAN+rVV10 elastic constants in VASP, 6 runs (100 atoms): 838 to 1,247 s each on 16 vCPUs (AMD EPYC, Intel Xeon).", "HSE06 levels in VASP, 4 runs (100 atoms): 89 to 106 s each on 16 vCPUs (AMD EPYC, Intel Xeon).", "r²SCAN optical spectrum in VASP, 4 runs (100 atoms): 319 to 674 s each on 16 vCPUs (AMD EPYC).", "r²SCAN response to a field in VASP (again, by damped steps, as the Born charges had missed their sum rule) (100 atoms): 3,719 s on 16 vCPUs (Intel Xeon).", "r²SCAN+rVV10 force constants in VASP (100 atoms): 421 s on 16 vCPUs (Intel Xeon).", "r²SCAN response to a field in VASP, with no result, 2 runs: 48 to 86 s each on 16 vCPUs (AMD EPYC, Intel Xeon)."]}